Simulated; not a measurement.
{"formula": "CaLa4Zn5", "space_group": "P4/mmm", "property": "a calculation that gave no result", "of": {"calculation": "magnetocrystalline anisotropy", "settings": {"functional": "r2SCAN", "self-consistent": false}}, "method": {"name": "magnetocrystalline anisotropy, for the crystal as relaxed in r²SCAN", "program": "dft"}, "caution": "The crystal's structure or ground state is in some doubt; see the notes after the results.", "structure": {"cell": {"a": 3.737, "c": 18.68}, "sites": [["Ca", "1a", 0, 0, 0], ["La", "2g", 0, 0, 0.1981], ["La", "2g", 0, 0, 0.3983], ["Zn", "1d", 0.5, 0.5, 0.5], ["Zn", "2h", 0.5, 0.5, 0.0981], ["Zn", "2h", 0.5, 0.5, 0.299]], "relaxed_in": "r²SCAN", "starting_structure": "a calculated one from the Alexandria database"}, "ground_state": {"method": "r²SCAN", "program": "dft", "energy_above_hull_meV_per_atom": 13, "magnetic_order": "ferrimagnetic", "kind_of_order_is_decided_in_this_method": false}, "notes_on_the_results": {"notes": ["The anisotropy is not settled, since the spins' response to spin–orbit coupling could not be solved.", "The remaining notes are on the crystal's structure and ground state.", "The magnetic order is undecided, since the lowest states are too close to rank with confidence. DFT often gives a metal weak moments that the real one lacks, so this one's may not be real."]}, "run_times": {"this_calculation": ["r²SCAN single point with force-theorem magnetic anisotropy, stopped by an error (10 atoms, 162 k-points, spin-polarised): 46 s on 16 vCPUs (AMD EPYC)."]}}